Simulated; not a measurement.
{"formula": "Zr3BTe", "space_group": "Cmcm", "property": "relaxed structure and formation energy", "method": {"name": "r²SCAN", "program": "dft", "known_error": "On compounds other than oxides and halides in our tests, it missed measured formation enthalpies by 0.06 eV per atom and volumes by 1.6% on average. Its competing phases and elements may have used any of our builds. Put on one zero, their energies agreed within 0.13 meV per atom in nine of ten, but about one magnetic run in fifty ended in another state."}, "notes": ["A learned potential took the relaxation's first steps, and DFT finished it. No distortion of lower symmetry was looked for, except any that an order of spins or orbitals brings, so the crystal may be unstable against one.", "The values with spin–orbit coupling rest on a further run, with no atom moved. All the others leave it out.", "The hull is built from a list of measured and predicted phases of these elements, in the same method. Most of those were relaxed by a learned potential and then loosely by DFT, which in a few left the potential's cell as it was.", "In our tests the cohesive energies of 22 transition metals missed by 0.4 eV per atom on average, and a compound carries its elements' errors in proportion.", "The states at the Fermi level are averaged over about 0.1 eV.", "A label such as Zr1 counts that element's sites, in the structure's order.", "Our list of phases has no other structure of this formula, so none was compared."], "values": {"formation_energy_eV_per_atom": -0.805, "energy_above_hull_meV_per_atom": 0, "cohesive_energy_eV_per_atom": 5.91, "band_gap_eV": 0.0, "states_at_fermi_level_per_eV_per_atom": 0.39, "unenhanced_sommerfeld_coefficient_mJ_per_K2_per_mol_of_atoms": 0.92, "density_g_per_cm3": 7.0, "volume_Å3_per_atom": 19.54, "magnetic_order": "none", "formation_energy_with_spin_orbit_eV_per_atom": -0.802, "band_gap_with_spin_orbit_eV": 0.0, "states_at_fermi_level_with_spin_orbit_per_eV_per_atom": 0.39, "dimensions_of_bonding": 3, "is_polar": false, "nearest_neighbours_Å": {"Zr–B": 2.38, "Zr–Te": 2.95}, "neighbours": {"Zr1": "2 B at 2.38 Å (154° apart), 3 Te (2 at 2.95 and 1 at 3.44 Å) and 10 Zr (4 at 3.30, 4 at 3.48 and 2 at 3.66 Å)", "Zr2": "2 B at 2.41 Å (99° apart), 3 Te (2 at 2.96 and 1 at 3.11 Å) and 10 Zr at 3.14 to 3.70 Å", "B": "6 Zr (2 at 2.38 and 4 at 2.41 Å)", "Te": "9 Zr at 2.95 to 3.44 Å"}, "lowest_mixture_of_other_formulas": [{"formula": "Zr3Te", "space_group": "I-4", "share_of_atoms": 0.571, "formation_energy_eV_per_atom": -0.577, "structure_is_from": "the Materials Project"}, {"formula": "ZrB2", "space_group": "P6/mmm", "share_of_atoms": 0.3, "formation_energy_eV_per_atom": -1.063, "structure_is_from": "the Materials Project"}, {"formula": "Zr5Te4", "space_group": "I4/m", "share_of_atoms": 0.129, "formation_energy_eV_per_atom": -0.961, "structure_is_from": "the Materials Project"}], "energy_above_that_mixture_meV_per_atom": -33}, "structure": {"cell": {"a": 3.657, "b": 11.504, "c": 9.288}, "sites": [["Zr", "4c", 0, 0.0469, 0.25], ["Zr", "8f", 0, 0.3698, 0.051], ["B", "4a", 0, 0, 0], ["Te", "4c", 0, 0.7477, 0.25]], "relaxed_in": "r²SCAN", "before_relaxation": {"source": "a guess, made by putting other elements into another crystal's structure, and relaxing or resizing it with learned potentials", "space_group": "Cmcm", "cell": {"a": 3.65, "b": 11.757, "c": 9.168}, "sites": [["Zr", "4c", 0, 0.0511, 0.25], ["Zr", "8f", 0, 0.3733, 0.049], ["B", "4a", 0, 0, 0], ["Te", "4c", 0, 0.7497, 0.25]]}}, "notes_on_the_results": {"notes": ["Through its 3 Te, Zr1 shares edges with 2 Zr, and corners with 20 Zr (Zr–Te–Zr 62 to 142°). Through its 3 Te, Zr2 shares edges with 4 Zr, and corners with 16 Zr (Zr–Te–Zr 62 to 140°). That count leaves out B.", "The formation energy is relative to ω-Zr (lower in r²SCAN than its usual form), α-rhombohedral B and trigonal Te.", "The relaxed crystal is itself among the listed phases, one built by analogy with a form of Zr₃CTe.", "No lower state came from starting with parallel spins."]}, "run_times": {"relaxation_and_ground_state": ["The learned potential PET-MAD, first guess at the structure, which DFT may not use (10 atoms): 9 s on 4 vCPUs (AMD EPYC).", "r²SCAN single point, 5 runs (10 atoms): from 11 s (160 k-points, light settings) to 25 s (450 k-points) on 4 vCPUs (AMD EPYC), summing to 92 s.", "r²SCAN relaxation, 2 runs (10 atoms): 11 s (192 k-points, 6 steps) and 13 s (450 k-points, 5 steps) on 16 vCPUs (AMD EPYC).", "r²SCAN single point with band energies (10 atoms, 288 k-points, bands at 209 k-points): 14 s on 16 vCPUs (AMD EPYC).", "r²SCAN single point with density of states (10 atoms, 96 k-points, 768-point k-mesh for the density of states): 11 s on 16 vCPUs (AMD EPYC).", "r²SCAN+SOC single point with density of states (10 atoms, 96 k-points, 768-point k-mesh for the density of states): 19 s on 16 vCPUs (AMD EPYC).", "Together these used 25 vCPU-minutes."]}}